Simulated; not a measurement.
{"formula": "Li4CeSc3S8", "space_group": "R-3m", "property": "band gap", "method": {"name": "HSE06, without phonons or spin–orbit coupling", "program": "dft", "known_error": "We have no test on such magnets, and in our tests on 44 magnetic insulators of 3d metals HSE06 missed the measured gap by 0.7 eV on average."}, "notes": ["Whether the gap is direct is left open, since the calculated cell is nearly 4 copies of a smaller one, whose bands it folds together.", "The remaining notes are on the crystal's structure and ground state.", "r²SCAN leaves the 4f electron of trivalent Ce at the Fermi level, which can make an insulator a metal. A partly filled 4f shell has several states in r²SCAN, and a calculation can end in one that is up to 0.1 eV per atom above the lowest.", "r²SCAN can give a metal moments that are too large, or that the real one lacks, and can choose the wrong order."], "caution": "Some of these results are doubtful; see the notes after them.", "structure": {"cell": {"a": 7.595, "c": 18.33}, "sites": [["Li", "3a", 0, 0, 0], ["Li", "9e", 0.5, 0, 0], ["Ce", "3b", 0, 0, 0.5], ["Sc", "9d", 0.5, 0, 0.5], ["S", "6c", 0, 0, 0.2457], ["S", "18h", 0.1568, 0.8432, 0.0848]], "relaxed_in": "r²SCAN", "starting_structure": "a calculated one from the Alexandria database"}, "values": {"band_gap_eV": 2.01, "gap_type": null, "least_direct_gap_eV": null}, "ground_state": {"method": "r²SCAN", "program": "dft", "energy_above_hull_meV_per_atom": 40, "band_gap_eV": 0.0, "magnetic_order": "ferromagnetic", "kind_of_order_is_decided_in_this_method": false}, "notes_on_the_results": {"notes": ["HSE06's state is the lower of two that were found with the d or f orbitals filled differently, by 67 meV per atom.", "The structure was relaxed as a metal's, since r²SCAN leaves it no gap.", "The remaining notes are on the crystal's structure and ground state.", "The magnetic order is undecided, since the lowest states are too close to rank with confidence. The spins lie 7.5 Å or more apart and hardly couple, so they would be paramagnetic at all but the lowest temperatures.", "The ground state's Fermi level lies about 0.1 eV above a gap of about 1.9 eV, with 1 electron between them for every 16 atoms."]}, "run_times": {"this_property": ["HSE06 single point with band energies (16 atoms, 4×4×4 k-mesh, bands at 3 k-points, spin-polarised): 8.5 min on 16 vCPUs (Intel Xeon).", "HSE06 single point with band energies (16 atoms, 4×4×4 k-mesh, bands at 3 k-points, spin-polarised): 2.9 min on 32 vCPUs (Intel Xeon).", "PBEsol+U single point, 2 runs (16 atoms, 2×2×2 k-mesh, spin-polarised): 9 to 11 s each on 4 vCPUs (Intel Xeon).", "PBEsol+U search for the lowest filling of the orbitals (16 atoms, 2×2×2 k-mesh, spin-polarised, light settings): 28 s on 4 vCPUs (Intel Xeon).", "Together these used 3.8 vCPU-hours."]}}